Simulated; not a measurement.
{"formula": "Rb5Li6B11O22", "space_group": "C2", "property": "the gap, split-off energies, and Rashba and valley splittings of an insulator", "method": {"name": "a study of the band edges with spin–orbit coupling, starting from the crystal as relaxed in r²SCAN", "program": "dft", "settings": {"functional": "r2SCAN"}, "run_in": "r²SCAN with spin–orbit coupling", "as_run": ["The DFT code calculated the crystal again in r²SCAN with spin–orbit coupling, self-consistently and with no atom moved."], "in_general": "The DFT code finds the band edges self-consistently with spin–orbit coupling, on the ground state's structure. A Rashba or other linear coefficient is half the slope at which the spins' branches part, from where time reversal joins them. In r²SCAN, split-off energies lie typically 5% under the measurements in Carrier and Wei (arXiv:cond-mat/0403409). One giant Rashba splitting matches Sakano's photoemission (arXiv:1205.3005). The gaps are too narrow. The DFT code gives the levels and spins. Our own scripts take their differences and slopes, and take the crystal field out of a split-off energy by Hopfield's model."}, "notes": ["The DFT code calculated the crystal again in r²SCAN with spin–orbit coupling, self-consistently and with no atom moved."], "structure": {"cell": {"a": 11.636, "b": 7.111, "c": 13.756, "beta": 106.98}, "sites": [["Rb", "2a", 0, 0, 0], ["Rb", "4c", 0.1795, 0.145, 0.7873], ["Rb", "4c", 0.2019, 0.3383, 0.4112], ["Li", "4c", 0.0805, 0.5249, 0.5946], ["Li", "4c", 0.2084, 0.3115, 0.046], ["Li", "4c", 0.2254, 0.6758, 0.7678], ["B", "2b", 0, 0.1488, 0.5], ["B", "4c", 0.0053, 0.8547, 0.4093], ["B", "4c", 0.0127, 0.7161, 0.7654], ["B", "4c", 0.0485, 0.4173, 0.164], ["B", "4c", 0.1457, 0.5602, 0.9257], ["B", "4c", 0.1572, 0.9091, 0.3162], ["O", "2b", 0, 0.3376, 0.5], ["O", "2b", 0, 0.7477, 0.5], ["O", "4c", 0.0462, 0.0453, 0.5892], ["O", "4c", 0.0517, 0.5333, 0.2454], ["O", "4c", 0.0629, 0.4119, 0.9144], ["O", "4c", 0.0633, 0.75, 0.6813], ["O", "4c", 0.07, 0.8637, 0.2253], ["O", "4c", 0.1181, 0.7105, 0.8587], ["O", "4c", 0.1305, 0.8771, 0.4067], ["O", "4c", 0.1408, 0.3125, 0.1587], ["O", "4c", 0.2362, 0.4805, 0.6831], ["O", "4c", 0.2504, 0.0558, 0.0012]], "relaxed_in": "r²SCAN", "starting_structure": "a measured one from the Crystallography Open Database"}, "values": {"band_gap_with_spin–orbit_coupling_in_r²SCAN_in_eV": 4.99, "split-off_energy_of_the_valence_edge_in_r²SCAN_in_eV": null, "spin_splitting_at_the_valence_edge_in_r²SCAN_in_meV": 1, "linear_coefficient_of_the_valence_edge's_spin_splitting_in_r²SCAN_in_eV_Å": null, "share_of_Rashba's_pattern_in_the_valence_edge's_spins_in_r²SCAN_in_%": null, "share_of_the_valence_edge's_spins_on_one_axis_in_r²SCAN_in_%": null, "overall_share_of_the_valence_edge's_spins_on_one_axis_in_r²SCAN_in_%": null, "split-off_energy_of_the_conduction_edge_in_r²SCAN_in_eV": null, "spin_splitting_at_the_conduction_edge_in_r²SCAN_in_meV": 0, "linear_coefficient_of_the_conduction_edge's_spin_splitting_in_r²SCAN_in_eV_Å": 0.0, "share_of_Rashba's_pattern_in_the_conduction_edge's_spins_in_r²SCAN_in_%": 0, "share_of_the_conduction_edge's_spins_on_one_axis_in_r²SCAN_in_%": null, "overall_share_of_the_conduction_edge's_spins_on_one_axis_in_r²SCAN_in_%": null, "valley_splitting_of_the_valence_edge_in_r²SCAN_in_meV": 1}, "notes_on_the_results": {"notes": ["Band gap with the coupling: 4.99 eV, indirect, from a point near k = (0, 0.67, 0) to Γ, against 4.99 eV without it. Here k is in the reciprocal axes of the conventional cell.", "Without the coupling, neither edge is a threefold level that lies clear of the other bands, so no split-off energy is given.", "Spins at the valence edge: the band's two branches lie within 1 meV of each other. The edge is a valley away from the k-points at which time reversal makes them meet, so it has no linear coefficient.", "Spins at the conduction edge: the band's two branches lie within 1 meV of each other. Near Γ they have no splitting that is linear in k, or one with a coefficient under 0.05 eV Å."]}, "run_times": {"this_calculation": ["r²SCAN+SOC single point with band energies (44 atoms, 24 k-points, with a search for the band edges over many further k-points): 3.3 min on 16 vCPUs (AMD EPYC)."]}}